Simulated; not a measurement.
{"material": "amorphous Lu₁O₁.₂₉N₀.₁₄ on monolayer MoS₂", "family": "amorphous insulators on monolayer channels", "design": {"channel": "MoS2", "host": "Lu", "guest": null, "share": 0.3, "nitrogen": 0.1}, "what": "one periodic stack of amorphous Lu₁O₁.₂₉N₀.₁₄ and monolayer MoS₂, with two interfaces", "formula": "Lu45Mo12H8N7O61S24", "method": "A stack is periodic, with one perfect trigonal prismatic sheet of 12 formula units between the two faces of a film of the insulator. The film was melted and quenched alone by the learned potential PET-MAD, with every mass set to 25 u, and four hydrogens on each face, which extra anions balance (two H₂O in an oxide). Restraints kept it within 21 Å, the anions apart, and each hydrogen on an anion near its face. That potential, with D3's dispersion, laid the sheet on the film and set the stack's height. Then r²SCAN+rVV10 relaxed its atoms for up to about eight steps at Γ, and r²SCAN at one other k-point lined up the sheet and the film's middle by the potentials at their atoms. The insulator's edges are medians over 6 cells of the glass alone, which PET-MAD quenched and r²SCAN relaxed. They are from PBE0 with 1/ε∞ of exact exchange, in one snapshot of PET-MAD's zero-point and 300 K vibrations. The sheet is cut from the 2H crystal, as r²SCAN+rVV10 relaxes that. Its edges are the free sheet's in HSE06, each moved as spin–orbit coupling moves r²SCAN's. The code is our DFT code, but for the crystal, the spin–orbit shifts and the glass's ε∞, which are VASP's.", "check_against_measurements": {"summary": "This method failed its check, against 20 barriers for holes by photoemission on MoS₂ and WS₂ of one or more layers. A change of insulator was 1.31 eV off (root mean square), where 0.5 was allowed and predicting no change gives 1.28. The values were 1.0 eV off, and the worst, one each of TiO₂ and ZnO, 2.5 eV. Three changes of channel on silica were 0.95 eV off, against 0.57. Six conduction edges by internal photoemission were from 0.4 eV too low to 1.4 eV too high. These figures are from before hydrogen was tethered to the anions in the melt. The channel's gap, which the barrier for electrons subtracts, is unchecked, as are the density, the permittivity and the bonds.", "properties": {}}, "caveats": ["The barriers rest on the dipoles of the film's faces, which the potential and the assumed amount of hydrogen set, and the standard errors leave that out. The potential feels no long-range field, and nothing keeps a film unpolarised. So a stack's barriers are for the film's middle, between faces whose own can differ by 2 eV. An insulator that is grown on a sheet may meet it quite differently, and its screening of the sheet's gap isn't included.", "A stack has a gap if r²SCAN gives it over 0.3 eV at its one k-point. The others are averaged in, and the mean is unsound if they are the majority.", "By our own rule, a cell is partly crystallised if its cations' strongest Bragg peak is over half a perfect crystal's. Glassy ones have 0.15 to 0.4 of it, and some lie between.", "The hybrid's gaps of these glasses can miss those of real films by about 2 eV either way. Silica's is 9.9 eV against a measured 8.9 (Afanas'ev and Stesmans, 2000).", "The quick quench leaves defects in some films, such as molecules of water, or silicon with under four anions."], "this_stack": {"electron_barrier_ev": null, "hole_barrier_ev": null, "r2scan_gap_at_one_k_point_ev": 0.128}, "mean_of_all_stacks": {"electron_barrier_ev": null, "hole_barrier_ev": null, "percent_with_a_gap": 25.0}, "partly_crystallised": false, "strongest_bragg_peak_of_the_cations": 0.313, "closest_pair_across_without_hydrogen": {"atoms": "S–O", "angstrom": 2.92}, "hydrogens_on_no_anion": 0, "oxygens_with_two_or_more_hydrogens": 0, "quench_ps": 14.4, "structure_from_learned_potential": {"lattice_angstrom": [[11.0, 0.0, 0.0], [-5.5, 9.526, 0.0], [0.0, 0.0, 24.725]], "sites_fractional": [["Mo", 0.1501, 0.6725, 0.0577], ["S", 0.8145, 0.3348, 0.9966], ["S", 0.8146, 0.34, 0.1216], ["Mo", 0.3158, 0.0048, 0.0573], ["S", 0.9834, 0.6715, 0.9945], ["S", 0.9823, 0.6726, 0.12], ["Mo", 0.1503, 0.172, 0.0583], ["S", 0.8167, 0.8414, 0.9937], ["S", 0.8162, 0.8372, 0.12], ["Mo", 0.3136, 0.5029, 0.0577], ["S", 0.9846, 0.1743, 0.9965], ["S", 0.9836, 0.172, 0.1223], ["Mo", 0.4821, 0.843, 0.0572], ["S", 0.1481, 0.5042, 0.9954], ["S", 0.152, 0.5078, 0.1215], ["Mo", 0.4821, 0.3374, 0.0567], ["S", 0.1502, 0.0068, 0.9944], ["S", 0.149, 0.0041, 0.1202], ["Mo", 0.651, 0.6722, 0.0561], ["S", 0.3148, 0.3372, 0.9943], ["S", 0.3178, 0.3388, 0.1204], ["Mo", 0.8171, 0.0064, 0.0586], ["S", 0.4789, 0.6725, 0.9965], ["S", 0.4853, 0.6764, 0.1163], ["Mo", 0.6477, 0.1705, 0.0587], ["S", 0.3149, 0.8387, 0.9941], ["S", 0.3157, 0.8397, 0.1205], ["Mo", 0.8152, 0.5053, 0.0573], ["S", 0.4837, 0.1709, 0.9944], ["S", 0.4815, 0.172, 0.1205], ["Mo", 0.9835, 0.8391, 0.0568], ["S", 0.6489, 0.5038, 0.9935], ["S", 0.6471, 0.5051, 0.1192], ["Mo", 0.9838, 0.3393, 0.0595], ["S", 0.6519, 0.0067, 0.9951], ["S", 0.6489, 0.0051, 0.1215], ["Lu", 0.0517, 0.865, 0.6216], ["Lu", 0.573, 0.2044, 0.3199], ["O", 0.3628, 0.1934, 0.4772], ["Lu", 0.5202, 0.9061, 0.7784], ["O", 0.7228, 0.8358, 0.2764], ["O", 0.1899, 0.3357, 0.2463], ["O", 0.5199, 0.6722, 0.639], ["O", 0.2735, 0.1889, 0.7996], ["O", 0.0579, 0.4408, 0.5645], ["O", 0.0342, 0.4666, 0.2489], ["O", 0.0033, 0.0772, 0.7592], ["Lu", 0.1271, 0.5245, 0.827], ["O", 0.9672, 0.6042, 0.4619], ["Lu", 0.8031, 0.5278, 0.7685], ["Lu", 0.5963, 0.6056, 0.2819], ["O", 0.787, 0.3917, 0.547], ["O", 0.0671, 0.3619, 0.3453], ["O", 0.9807, 0.3136, 0.7994], ["O", 0.8462, 0.4856, 0.3397], ["Lu", 0.999, 0.4804, 0.3913], ["Lu", 0.7101, 0.8946, 0.8786], ["Lu", 0.8112, 0.5956, 0.531], ["O", 0.9128, 0.2512, 0.6514], ["O", 0.3872, 0.5356, 0.3227], ["O", 0.8436, 0.8926, 0.6491], ["N", 0.5058, 0.9955, 0.3458], ["Lu", 0.2562, 0.5777, 0.2697], ["O", 0.3672, 0.9801, 0.796], ["O", 0.1534, 0.4976, 0.4542], ["O", 0.8836, 0.2664, 0.4294], ["O", 0.405, 0.806, 0.2499], ["Lu", 0.1567, 0.6312, 0.5113], ["Lu", 0.1939, 0.7711, 0.737], ["N", 0.907, 0.9223, 0.4311], ["Lu", 0.9688, 0.2432, 0.2783], ["Lu", 0.3631, 0.7338, 0.6355], ["O", 0.6493, 0.8081, 0.7986], ["Lu", 0.6729, 0.4704, 0.3822], ["Lu", 0.9304, 0.9769, 0.519], ["O", 0.3347, 0.6916, 0.7912], ["O", 0.2558, 0.8881, 0.5981], ["O", 0.6426, 0.122, 0.4953], ["Lu", 0.2964, 0.8637, 0.3752], ["O", 0.1357, 0.9124, 0.7004], ["Lu", 0.0992, 0.2084, 0.8288], ["Lu", 0.4318, 0.0429, 0.645], ["O", 0.7115, 0.021, 0.7206], ["O", 0.2532, 0.4293, 0.8415], ["O", 0.1155, 0.0694, 0.5803], ["O", 0.3171, 0.3944, 0.5647], ["O", 0.5657, 0.6638, 0.8877], ["Lu", 0.9457, 0.4771, 0.632], ["Lu", 0.8386, 0.4422, 0.2563], ["Lu", 0.2575, 0.0196, 0.5304], ["O", 0.6057, 0.4991, 0.589], ["Lu", 0.5826, 0.2795, 0.4966], ["O", 0.068, 0.2001, 0.4902], ["Lu", 0.2001, 0.1261, 0.7202], ["O", 0.1068, 0.8656, 0.3603], ["Lu", 0.0404, 0.8174, 0.4396], ["O", 0.2228, 0.2809, 0.6644], ["O", 0.0198, 0.8377, 0.5276], ["Lu", 0.3186, 0.5512, 0.3994], ["O", 0.7011, 0.2599, 0.7954], ["N", 0.5838, 0.4571, 0.8046], ["Lu", 0.881, 0.2765, 0.5148], ["O", 0.4057, 0.8785, 0.7009], ["Lu", 0.6735, 0.7432, 0.4431], ["O", 0.5777, 0.8682, 0.4463], ["O", 0.0251, 0.6261, 0.7872], ["Lu", 0.482, 0.2285, 0.7814], ["O", 0.8659, 0.1051, 0.5607], ["Lu", 0.0174, 0.1822, 0.4014], ["O", 0.6195, 0.0092, 0.8566], ["N", 0.4343, 0.2067, 0.6966], ["Lu", 0.7516, 0.0239, 0.6318], ["O", 0.3616, 0.6997, 0.5487], ["O", 0.0656, 0.1174, 0.3201], ["Lu", 0.2885, 0.3306, 0.4817], ["Lu", 0.7137, 0.6651, 0.6474], ["O", 0.8169, 0.4183, 0.702], ["Lu", 0.0978, 0.2666, 0.5981], ["O", 0.8965, 0.6487, 0.6145], ["Lu", 0.6303, 0.9663, 0.2834], ["O", 0.7244, 0.7579, 0.5302], ["O", 0.2526, 0.3256, 0.3985], ["O", 0.4454, 0.1737, 0.5756], ["O", 0.2216, 0.6526, 0.3547], ["Lu", 0.4202, 0.3237, 0.625], ["Lu", 0.8053, 0.2222, 0.8613], ["Lu", 0.8932, 0.9028, 0.3366], ["O", 0.7061, 0.6778, 0.3647], ["O", 0.6245, 0.2585, 0.4042], ["Lu", 0.4616, 0.573, 0.8141], ["O", 0.4327, 0.5708, 0.2242], ["O", 0.9537, 0.4423, 0.8864], ["O", 0.1485, 0.6286, 0.6681], ["Lu", 0.6747, 0.0821, 0.4097], ["O", 0.5467, 0.9552, 0.6013], ["O", 0.6615, 0.5, 0.4676], ["O", 0.7712, 0.5967, 0.2381], ["Lu", 0.2953, 0.3054, 0.3173], ["Lu", 0.8397, 0.2488, 0.7324], ["Lu", 0.4966, 0.6035, 0.552], ["O", 0.4521, 0.5644, 0.4646], ["O", 0.7829, 0.6853, 0.7275], ["O", 0.8086, 0.0531, 0.3489], ["Lu", 0.8198, 0.897, 0.7399], ["N", 0.274, 0.8653, 0.4688], ["N", 0.521, 0.3707, 0.3129], ["Lu", 0.4803, 0.9082, 0.5123], ["N", 0.7397, 0.2073, 0.2682], ["O", 0.9012, 0.089, 0.8728], ["H", 0.2353, 0.3537, 0.2116], ["H", 0.4663, 0.6335, 0.1937], ["H", 0.3734, 0.8473, 0.223], ["H", 0.8173, 0.6733, 0.2129], ["H", 0.3413, 0.9681, 0.8336], ["H", 0.598, 0.4511, 0.8456], ["H", 0.9477, 0.494, 0.9166], ["H", 0.5326, 0.6114, 0.9207]]}, "structure_after_r2scan": {"lattice_angstrom": [[11.0, 0.0, 0.0], [-5.5, 9.526, 0.0], [0.0, 0.0, 24.725]], "sites_fractional": [["Mo", 0.1416, 0.7355, 0.0609], ["S", 0.8068, 0.4018, 0.0005], ["S", 0.8087, 0.4022, 0.1264], ["Mo", 0.3071, 0.0686, 0.0606], ["S", 0.9734, 0.733, 0.998], ["S", 0.9762, 0.7379, 0.1244], ["Mo", 0.1398, 0.2344, 0.0597], ["S", 0.8063, 0.9014, 0.9969], ["S", 0.8071, 0.9008, 0.1232], ["Mo", 0.3077, 0.569, 0.0599], ["S", 0.9728, 0.2367, 0.9979], ["S", 0.9744, 0.2336, 0.1247], ["Mo", 0.4751, 0.9053, 0.0598], ["S", 0.1396, 0.5678, 0.9979], ["S", 0.1443, 0.5704, 0.1243], ["Mo", 0.4747, 0.4017, 0.0608], ["S", 0.1412, 0.0684, 0.9968], ["S", 0.14, 0.0684, 0.1234], ["Mo", 0.64, 0.7346, 0.0599], ["S", 0.3085, 0.4016, 0.9968], ["S", 0.3069, 0.4016, 0.1223], ["Mo", 0.807, 0.0692, 0.0607], ["S", 0.4739, 0.7382, 0.997], ["S", 0.4746, 0.7386, 0.1213], ["Mo", 0.6409, 0.2348, 0.0628], ["S", 0.3066, 0.9022, 0.9971], ["S", 0.3084, 0.903, 0.1239], ["Mo", 0.8077, 0.5692, 0.0624], ["S", 0.4761, 0.2351, 0.9983], ["S", 0.4723, 0.2347, 0.1249], ["Mo", 0.9746, 0.9019, 0.06], ["S", 0.643, 0.5671, 0.9984], ["S", 0.6386, 0.5694, 0.124], ["Mo", 0.9752, 0.4021, 0.0624], ["S", 0.643, 0.0735, 0.9976], ["S", 0.641, 0.0673, 0.1251], ["Lu", 0.0543, 0.845, 0.6217], ["Lu", 0.5666, 0.1832, 0.3158], ["O", 0.3656, 0.1738, 0.4765], ["Lu", 0.5296, 0.8967, 0.7788], ["O", 0.7295, 0.8178, 0.2716], ["O", 0.1934, 0.3204, 0.2442], ["O", 0.5256, 0.6586, 0.6376], ["O", 0.2764, 0.1681, 0.7984], ["O", 0.0597, 0.4213, 0.564], ["O", 0.0361, 0.45, 0.2445], ["O", 0.0055, 0.0687, 0.7563], ["Lu", 0.1294, 0.5065, 0.828], ["O", 0.9714, 0.5835, 0.4603], ["Lu", 0.8139, 0.5196, 0.7673], ["Lu", 0.5974, 0.5886, 0.2798], ["O", 0.7897, 0.3728, 0.5463], ["O", 0.0738, 0.3471, 0.3422], ["O", 0.9842, 0.2968, 0.8001], ["O", 0.8544, 0.4741, 0.3386], ["Lu", 0.0049, 0.4631, 0.3902], ["Lu", 0.7133, 0.8651, 0.879], ["Lu", 0.8173, 0.578, 0.5291], ["O", 0.9119, 0.2276, 0.6492], ["O", 0.3893, 0.5165, 0.3196], ["O", 0.8514, 0.8727, 0.6479], ["N", 0.5066, 0.9754, 0.3408], ["Lu", 0.255, 0.5601, 0.2698], ["O", 0.3649, 0.9564, 0.7959], ["O", 0.1616, 0.4812, 0.4521], ["O", 0.8881, 0.2488, 0.4269], ["O", 0.4076, 0.7878, 0.2452], ["Lu", 0.1603, 0.6103, 0.5103], ["Lu", 0.1992, 0.7568, 0.7369], ["N", 0.9105, 0.9061, 0.4285], ["Lu", 0.9708, 0.2231, 0.2779], ["Lu", 0.3675, 0.7188, 0.6346], ["O", 0.6552, 0.7879, 0.7995], ["Lu", 0.677, 0.4524, 0.3806], ["Lu", 0.9354, 0.9573, 0.5174], ["O", 0.342, 0.6725, 0.7917], ["O", 0.2617, 0.8746, 0.6002], ["O", 0.6474, 0.104, 0.4924], ["Lu", 0.3016, 0.845, 0.3764], ["O", 0.1243, 0.8871, 0.703], ["Lu", 0.1041, 0.1903, 0.8271], ["Lu", 0.4432, 0.0284, 0.6433], ["O", 0.7155, 0.9921, 0.7185], ["O", 0.257, 0.4113, 0.8422], ["O", 0.1191, 0.0493, 0.5793], ["O", 0.3192, 0.3765, 0.5634], ["O", 0.5482, 0.6407, 0.8915], ["Lu", 0.9483, 0.4569, 0.6317], ["Lu", 0.8426, 0.4272, 0.2561], ["Lu", 0.2613, 0.9995, 0.5297], ["O", 0.607, 0.4795, 0.5875], ["Lu", 0.5857, 0.2605, 0.4964], ["O", 0.0715, 0.1826, 0.4887], ["Lu", 0.2026, 0.1066, 0.7181], ["O", 0.1149, 0.8495, 0.3592], ["Lu", 0.0424, 0.7965, 0.4379], ["O", 0.2241, 0.2623, 0.663], ["O", 0.0227, 0.815, 0.5262], ["Lu", 0.3294, 0.5389, 0.3981], ["O", 0.6825, 0.1879, 0.7911], ["N", 0.5963, 0.4374, 0.8062], ["Lu", 0.8824, 0.2558, 0.5131], ["O", 0.4121, 0.8637, 0.7015], ["Lu", 0.6774, 0.7273, 0.4411], ["O", 0.5744, 0.8468, 0.4408], ["O", 0.033, 0.6156, 0.7908], ["Lu", 0.4856, 0.2063, 0.779], ["O", 0.8677, 0.0835, 0.5585], ["Lu", 0.0225, 0.1643, 0.401], ["O", 0.6191, 0.9769, 0.8651], ["N", 0.4338, 0.1859, 0.6952], ["Lu", 0.7543, 0.9992, 0.6294], ["O", 0.3648, 0.6822, 0.5478], ["O", 0.0708, 0.0999, 0.3181], ["Lu", 0.2923, 0.312, 0.4805], ["Lu", 0.7167, 0.6466, 0.6454], ["O", 0.8292, 0.3978, 0.7061], ["Lu", 0.1004, 0.2456, 0.5962], ["O", 0.8988, 0.6274, 0.6139], ["Lu", 0.6376, 0.9504, 0.2807], ["O", 0.7278, 0.7392, 0.5281], ["O", 0.2571, 0.3107, 0.3969], ["O", 0.4538, 0.157, 0.5738], ["O", 0.2254, 0.6353, 0.352], ["Lu", 0.4216, 0.303, 0.6226], ["Lu", 0.8035, 0.1893, 0.859], ["Lu", 0.8971, 0.8859, 0.3347], ["O", 0.7043, 0.6594, 0.3618], ["O", 0.6256, 0.2379, 0.3991], ["Lu", 0.4644, 0.5554, 0.8135], ["O", 0.4421, 0.5745, 0.2183], ["O", 0.9485, 0.4073, 0.8882], ["O", 0.1512, 0.6128, 0.6682], ["Lu", 0.6777, 0.0662, 0.4062], ["O", 0.5506, 0.935, 0.5992], ["O", 0.6662, 0.4787, 0.466], ["O", 0.7692, 0.5747, 0.2348], ["Lu", 0.2964, 0.2883, 0.3156], ["Lu", 0.8477, 0.2216, 0.7313], ["Lu", 0.4994, 0.5851, 0.5507], ["O", 0.4588, 0.5472, 0.4637], ["O", 0.7817, 0.6642, 0.7261], ["O", 0.8131, 0.0383, 0.344], ["Lu", 0.8269, 0.8797, 0.7384], ["N", 0.2778, 0.8453, 0.4687], ["N", 0.5242, 0.356, 0.3092], ["Lu", 0.4848, 0.8891, 0.5094], ["N", 0.7415, 0.1919, 0.2653], ["O", 0.9048, 0.0634, 0.8719], ["H", 0.2316, 0.3366, 0.2081], ["H", 0.4753, 0.6661, 0.2029], ["H", 0.3654, 0.8463, 0.2465], ["H", 0.8215, 0.6606, 0.2146], ["H", 0.3302, 0.9467, 0.8324], ["H", 0.5971, 0.4216, 0.8474], ["H", 0.9351, 0.4542, 0.9184], ["H", 0.4942, 0.5831, 0.9213]]}, "definitions": "The barrier for holes is the channel's valence edge less the insulator's, and that for electrons is the insulator's conduction edge less the channel's. By our own rule, the glass's valence edge passes over one filled level for every 20 anions, which in oxides usually puts it 0.2 to 0.7 eV under the highest, and with nitrogen can put it further. Its conduction edge passes over up to as many empty levels that are spread over fewer than ten atoms.", "notes_on_the_results": {"why_null": "Most of this design's stacks have no gap, so charge can cross their interfaces and pin the line-up. The mean barriers are left null, as are those of each stack with no gap."}, "run_times": ["r²SCAN and HSE06 on the channel in our DFT code, 2 runs (3 to 12 atoms): 8 to 30 s each on 16 vCPUs (AMD EPYC, Intel Xeon).", "melt, quench and vibrations of the glass with PET-MAD, 6 runs (102 atoms): 1,807 to 3,813 s each on 4 vCPUs (AMD EPYC).", "r²SCAN relaxation of the glass in our DFT code, 6 runs (102 atoms): 217 to 695 s each on 16 vCPUs (AMD EPYC).", "levels of the glass in our DFT code, once with HSE06 and twice with dielectric-dependent PBE0, 6 runs (102 atoms): 584 to 1,230 s each on 16 vCPUs (AMD EPYC, Intel Xeon).", "melt and quench of the film with PET-MAD, 16 runs (121 atoms): 1,687 to 3,472 s each on 4 vCPUs (AMD EPYC).", "relaxation of the sheet on the film with PET-MAD and D3, 16 runs (157 atoms): 213 to 610 s each on 4 vCPUs (AMD EPYC, Intel Xeon).", "r²SCAN+rVV10 relaxation of the stack in our DFT code, 16 runs (157 atoms): 114 to 270 s each on 16 vCPUs (AMD EPYC, Intel Xeon)."]}